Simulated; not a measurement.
{"formula": "Ga2S3", "space_group": "Cm", "property": "Seebeck coefficient against doping and temperature", "of": {"carriers": "holes"}, "method": {"name": "Boltzmann equation at a constant relaxation time, on r²SCAN's bands with spin–orbit coupling and without rVV10", "program": "The DFT code and BoltzTraP2 26.3.1", "known_error": "In our only tests with gaps over 1 eV in r²SCAN, on three oxides and TiCoSb, whose gaps reach 2.2 eV, it fell short of all 14 measured coefficients, typically by a third. Our checks add no k-points between the lines that a note describes, so a value can occasionally be off by several times what they show, above all where many bands cross near an edge, as in a supercell."}, "notes": ["Each mass is that of one parabolic band with as many holes and the same conductivity or Seebeck coefficient.", "While one sign of carrier conducts, the coefficient depends on how the relaxation time changes with energy, and not on its length. The second set of values has scattering in proportion to the density of states, which in doped crystals missed measurements by more, nearly always falling short, and sometimes had the wrong sign.", "The highest power factor is sought among the dopings of 10¹⁷ to 10²¹ per cm³ that give the coefficient the carriers' own sign, and leave the Fermi level within 0.5 eV of the gap.", "Doping only moves the Fermi level in the static crystal's bands, which is crude at 10²¹ per cm³. Phonon drag and polarons are left out, and whether the crystal can be so doped or so heated isn't calculated.", "The remaining notes are on the crystal's structure and ground state.", "The gap in r²SCAN+rVV10 is typically 20 to 30% too narrow, by our tests."], "caution": "Some of these results are doubtful; see the notes after them.", "values": {"net_doping_per_cm3": [1e+18, 1e+19, 1e+20, 1e+21], "seebeck_coefficient_microvolt_per_K": {"300 K": [632, 433, 236, 62], "600 K": [697, 499, 301, 114], "900 K": [734, 535, 337, 143]}, "seebeck_coefficient_with_scattering_by_density_of_states_microvolt_per_K": {"300 K": [626, 428, 233, 40], "600 K": [689, 490, 292, 102], "900 K": [729, 530, 333, 144]}, "seebeck_coefficient_by_axis_microvolt_per_K": {"best conducting": {"300 K": [636, 437, 240, 63], "600 K": [700, 502, 304, 116], "900 K": [736, 538, 339, 144]}, "second": {"300 K": [575, 376, 173, -51], "600 K": [608, 410, 208, -13], "900 K": [634, 436, 235, 24]}, "third": {"300 K": [711, 516, 354, 208], "600 K": [821, 622, 421, 162], "900 K": [800, 602, 400, 167]}}, "conductivity_over_relaxation_time_1e18_per_ohm_m_s": {"300 K": [0.023, 0.23, 2.2, 20], "600 K": [0.021, 0.21, 2.1, 19], "900 K": [0.02, 0.2, 1.9, 18]}, "conductivity_over_relaxation_time_by_axis_1e18_per_ohm_m_s": {"best conducting": {"300 K": [0.063, 0.63, 6.3, 58], "600 K": [0.06, 0.6, 6.0, 57], "900 K": [0.057, 0.57, 5.7, 55]}, "second": {"300 K": [0.0047, 0.046, 0.42, 0.81], "600 K": [0.0024, 0.024, 0.22, 0.74], "900 K": [0.0014, 0.014, 0.13, 0.6]}, "third": {"300 K": [2.2e-05, 0.00022, 0.0021, 0.098], "600 K": [6.3e-05, 0.00063, 0.0068, 0.13], "900 K": [9.2e-05, 0.00093, 0.0096, 0.12]}}, "undoped_seebeck_coefficient_microvolt_per_K": {"900 K": -513}, "undoped_seebeck_coefficient_with_scattering_by_density_of_states_microvolt_per_K": {"900 K": -973}, "undoped_seebeck_coefficient_by_axis_microvolt_per_K": {"best conducting": {"900 K": -402}, "second": {"900 K": -1109}, "third": {"900 K": -1031}}, "undoped_conductivity_over_relaxation_time_1e18_per_ohm_m_s": {"900 K": 4.2e-05}, "undoped_conductivity_over_relaxation_time_by_axis_1e18_per_ohm_m_s": {"best conducting": {"900 K": 0.00011}, "second": {"900 K": 1.4e-05}, "third": {"900 K": 7e-06}}, "undoped_carriers_of_each_sign_per_cm3": {"900 K": 620000000000000.0}, "fermi_level_below_the_valence_band_top_eV": {"300 K": [-0.14, -0.08, -0.01, 0.11], "600 K": [-0.31, -0.19, -0.07, 0.1], "900 K": [-0.51, -0.33, -0.14, 0.08]}, "conductivity_mass_in_electron_masses": {"300 K": [1.2, 1.2, 1.3, 1.4], "600 K": [1.4, 1.4, 1.4, 1.5], "900 K": [1.4, 1.4, 1.4, 1.5]}, "seebeck_mass_in_electron_masses": {"300 K": [2.9, 2.9, 2.8, 2.1], "600 K": [2.4, 2.4, 2.4, 2.1], "900 K": [2.1, 2.1, 2.1, 1.9]}, "highest_power_factor_over_relaxation_time_1e10_W_per_m_K2_s": {"300 K": 14, "600 K": 27, "900 K": 39}, "doping_at_that_power_factor_per_cm3": {"300 K": 2e+20, "600 K": 5e+20, "900 K": 7e+20}, "seebeck_coefficient_at_that_power_factor_microvolt_per_K": {"300 K": 169, "600 K": 166, "900 K": 171}, "gap_of_these_bands_eV": 1.99}, "structure": {"cell": {"a": 15.758, "b": 3.666, "c": 8.907, "beta": 114.42}, "sites": [["Ga", "2a", 0, 0, 0], ["Ga", "2a", 0.0603, 0, 0.418], ["Ga", "2a", 0.296, 0, 0.6751], ["Ga", "2a", 0.6419, 0, 0.8133], ["S", "2a", 0.1999, 0, 0.4146], ["S", "2a", 0.2399, 0, 0.8783], ["S", "2a", 0.5289, 0, 0.5553], ["S", "2a", 0.5967, 0, 0.0264], ["S", "2a", 0.8942, 0, 0.7275], ["S", "2a", 0.9368, 0, 0.1767]], "relaxed_in": "r²SCAN+rVV10", "starting_structure": "a calculated one from the Alexandria database"}, "ground_state": {"method": "r²SCAN+rVV10", "program": "dft", "energy_above_hull_meV_per_atom": 21, "magnetic_order": "none"}, "notes_on_the_results": {"notes": ["The bands have a gap of 1.99 eV, against a gap of 1.99 eV without spin–orbit coupling.", "Within 0.3 eV of their top, the valence bands have maxima at Γ (one valley) and at the zone-boundary point k = (0, 0, 0.5) (one valley, 0.14 eV lower). Here k is in the reciprocal axes of the conventional cell. Valleys with a barrier of under 15 meV between them count as one. Where two bands cross, the interpolation can make the crossing look like a valley.", "The sums count the calculated bands' states within 1.2 eV of the band edges, with BoltzTraP2's limit on the Fermi function's argument (fd._FD_XMAX) set to 60. For the second set, our script finds the mean squared velocity at each energy in bins of 0.005 meV, on up to eight randomly shifted k-meshes.", "BoltzTraP2 interpolated the bands from 613 k-points that symmetry leaves distinct, and misses further points near the edges by about 1 meV. The crystal's lattice planes lie up to 8.1 Å apart, so each k-point near a band edge was put on a line of 16 across the zone, at right angles to those planes. As a check, the sums were repeated with lines of half as many, and with a Fourier series that is smoother from one line to the next, each time with other random shifts. That changes the given tables of Seebeck coefficients and conductivities by 1% or less, with a coefficient's size taken as at least 86 μV/K and at most 500.", "The undoped values hang on the gap, and the coefficient above all on the assumption that electrons and holes have the same relaxation time. At 900 K they hold only for a perfect crystal, since a real one's defects can outnumber so few carriers. At 300 and 600 K so few carriers cross the gap that they aren't given.", "The values without an axis are for grains of all orientations side by side. In so low a symmetry the axes are the conductivity's principal ones, which are found anew at each doping and temperature. It can conduct under 5% as well along the second and along the third as it does at best, so the coefficient there is of little use.", "The remaining notes are on the crystal's structure and ground state.", "The crystal lies 21 meV per atom above another structure of this formula, a measured one (COD 8101056) in space group Cc."]}, "run_times": {"this_property": ["r²SCAN single point, 2 runs (10 atoms): 13 s (60 k-points) and 19 s (160 k-points) on 4 vCPUs (AMD EPYC).", "r²SCAN single point with band energies (10 atoms, 60 k-points, bands at 89 k-points): 9 s on 16 vCPUs (AMD EPYC).", "r²SCAN single point with band energies (10 atoms, 60 k-points, bands at 16 k-points): 16 s on 4 vCPUs (AMD EPYC).", "r²SCAN+SOC single point with band energies, 3 runs (10 atoms, 60 k-points): from 24 s (bands at 50 k-points) to 68 s (bands at 107 k-points) on 16 vCPUs, summing to 2.0 min.", "r²SCAN+SOC single point with band energies, 2 runs (10 atoms, 60 k-points, bands at 146 k-points): 3.5 to 8.3 min each on 4 vCPUs (Intel Xeon).", "BoltzTraP2, band interpolation and Boltzmann transport, 3 runs (10 atoms, 12 bands): from 17 s to 17 s (both of those: 613 irreducible k-points) on 4 vCPUs (Intel Xeon), summing to 51 s.", "BoltzTraP2, band interpolation and search for valleys (10 atoms, 12 bands, 327 irreducible k-points): 4 s on 4 vCPUs (AMD EPYC).", "Together these used 88 vCPU-minutes."]}}